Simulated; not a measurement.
{"formula": "Zr5Si", "space_group": "Cmmm", "property": "orbital make-up of the electronic states", "method": {"name": "r²SCAN, with Löwdin's projections of the states", "program": "our DFT code", "known_error": "In our tests on 61 crystals, our DFT code and VASP agreed within 0.05 eV on a centre and 1 point on a share nine times in ten, but another choice of orbitals often changes a share by 10 to 60% of itself, and typically moves a centre by 0.1 eV, or by 0.3 for an early metal's d and 0.7 for a metal's p."}, "notes": ["Our DFT code projects the states on free atoms' orbitals, made orthogonal by Löwdin's method, and our own script averages over energy, so counts and shares are approximate.", "A shell's centre is the mean energy of the middle 80% of its filled states, over all its element's atoms, and its marks are the means around their 10% and 90% points. Its count includes its share of the bonds, so a formally empty shell has one too.", "Energies are from the Fermi level, and states are counted down to −17 eV. A shell may have gaps between its marks, so its centre is a mean and needn't be a level. Weight in a distant band can pull a mark far out, and the centre too.", "Densities of states are of both spins, and are converged to about 5%, except beside narrow peaks and in dips. Those at the Fermi level are averaged over about 0.1 eV, so beside a steep edge they take in its tail.", "The rest of the states lies in shells that aren't named, such as most elements' outer s, or in no orbital, as between the atoms. Most metals' empty p shells aren't projected on, so their neighbours' counts and shares take in part of that weight."], "caution": "The crystal's structure or ground state is in some doubt; see the notes after the results.", "values": {"filled_shells": {"Zr 4d": {"electrons_per_atom": 3.1, "centre_eV": -1.46, "lower_mark_eV": -3.4, "upper_mark_eV": -0.2}, "Si 3p": {"electrons_per_atom": 3.0, "centre_eV": -3.09, "lower_mark_eV": -4.3, "upper_mark_eV": -1.2}}, "states_at_the_fermi_level_per_eV_per_atom": 1.37, "mean_states_per_eV_per_atom_in_ranges_from_the_fermi_level": {"−1.5 to 0 eV": 1.06, "−0.3 to 0 eV": 1.35, "0 to 0.3 eV": 1.02, "0 to 1.5 eV": 0.88}, "shares_at_the_fermi_level_percent": {"Zr 4d": 86, "Si 3p": 3, "the rest": 11}, "states_at_the_fermi_level_per_eV_per_atom_of_its_element": {"Zr 4d": 1.41, "Si 3p": 0.24}}, "structure": {"cell": {"a": 4.255, "b": 14.072, "c": 4.229}, "sites": [["Zr", "2a", 0, 0, 0], ["Zr", "4i", 0, 0.3498, 0], ["Zr", "4j", 0, 0.1536, 0.5], ["Si", "2c", 0.5, 0, 0.5]], "relaxed_in": "r²SCAN", "starting_structure": "a calculated one from the Alexandria database"}, "ground_state": {"method": "r²SCAN", "program": "our DFT code", "energy_above_hull_meV_per_atom": 198, "magnetic_order": "none", "kind_of_order_is_decided_in_this_method": false}, "notes_on_the_results": {"notes": ["Within 1.5 eV of the Fermi level the density of states, per eV and atom and averaged over about 0.1 eV, is highest (1.37) at the Fermi level. It stays above half of that from −1.33 to +0.53 eV. Within 1.5 eV of the Fermi level it is lowest (0.61) at +0.65 eV.", "The remaining notes are on the crystal's structure and ground state.", "The magnetic order is undecided, since the lowest states are too close to rank with confidence."]}, "run_times": {"this_property": ["Our DFT code, r²SCAN single point with density of states (6 atoms, 9×9×9 k-mesh, 16×16×16 k-mesh for the density of states): 21 s on 16 vCPUs (AMD EPYC)."]}}